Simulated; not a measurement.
{"formula": "TlInAs2O7", "space_group": "P-1", "property": "refractive index and optical absorption", "method": {"name": "r²SCAN by independent particles, moved to HSE06's gap, without excitons, local fields, phonons or spin–orbit coupling", "program": "dft", "known_error": "In our tests on 54 crystals with direct gaps over 1.2 eV, it missed the refractive index measured below the gap by 3% on average, while Abbe numbers were about a quarter too high, and absorption near the edge was often only half the measured."}, "notes": ["If p, d or f levels of Tl form a band edge, spin–orbit coupling mixes them, which can brighten a weak or forbidden transition, though not one that parity forbids, and can shrink the spread between polarisations.", "Coordinates of k are in the reciprocal axes of the conventional cell.", "The remaining notes are on the crystal's structure and ground state.", "The gap in r²SCAN is typically 20 to 30% too narrow, by our tests."], "values": {"refractive_index_at_long_wavelengths": 1.83, "electronic_permittivity": 3.35, "refractive_index_at_589_nm": 1.87, "refractive_index_at_589_nm_by_polarisation": {"at 43° from b": 1.86, "at 36° from a": 1.87, "at 53° from c": 1.87}, "birefringence_at_long_wavelengths": 0.016, "birefringence_at_589_nm": 0.017, "abbe_number": 33, "onset_of_direct_absorption_at_1_per_μm_eV": 4.82, "onset_above_band_gap_eV": 0.1, "onset_of_direct_absorption_at_10_per_μm_eV": 5.08, "direct_absorption_at_589_nm_per_μm": 0, "efficiency_of_an_ideal_solar_cell_0.5_μm_thick_by_direct_absorption_percent": 0.0}, "structure": {"cell": {"a": 7.842, "b": 8.641, "c": 10.551, "alpha": 88.75, "beta": 89.97, "gamma": 74.35}, "sites": [["Tl", "2i", 0.1529, 0.4599, 0.1783], ["Tl", "2i", 0.1811, 0.9406, 0.3188], ["In", "2i", 0.2358, 0.2309, 0.6015], ["In", "2i", 0.2378, 0.7383, 0.9053], ["As", "2i", 0.1269, 0.6691, 0.6017], ["As", "2i", 0.1572, 0.1486, 0.9267], ["As", "2i", 0.4325, 0.3271, 0.8579], ["As", "2i", 0.4496, 0.7974, 0.6323], ["O", "2i", 0.0081, 0.2866, 0.0079], ["O", "2i", 0.0104, 0.7807, 0.4823], ["O", "2i", 0.0756, 0.7776, 0.7339], ["O", "2i", 0.1069, 0.1739, 0.7719], ["O", "2i", 0.1025, 0.485, 0.6176], ["O", "2i", 0.1882, 0.9648, 0.9883], ["O", "2i", 0.2653, 0.4926, 0.8691], ["O", "2i", 0.3306, 0.9734, 0.5717], ["O", "2i", 0.3411, 0.2612, 0.4187], ["O", "2i", 0.3502, 0.6541, 0.5682], ["O", "2i", 0.3642, 0.1858, 0.9537], ["O", "2i", 0.3757, 0.6588, 0.0833], ["O", "2i", 0.4522, 0.7728, 0.7903], ["O", "2i", 0.4571, 0.2544, 0.7107]], "relaxed_in": "r²SCAN", "starting_structure": "a calculated one from the Materials Project"}, "ground_state": {"method": "r²SCAN", "program": "dft", "energy_above_hull_meV_per_atom": 0, "magnetic_order": "none"}, "notes_on_the_results": {"notes": ["Every transition is moved up by 0.85 eV, which makes the least direct gap 4.75 eV, as in HSE06. The band gap in HSE06 is 4.72 eV, and without phonons nothing is absorbed between the two.", "The transition across r²SCAN's least direct gap, at a point near k = (0.2, 0.06, −0.09), is weak: its Kane energy 2|p|²/m is 0.02 eV, as a mean over polarisations. The first transition at that point whose mean Kane energy is 1 eV or more lies 0.49 eV higher.", "Some polarisation reaches 1 per μm at 4.80 eV, and at 4.98 eV all of them do, a spread of 0.18 eV. The first polarisation lies at 23° from a and the last along b, 87° apart.", "Up to 12 eV, the mean ε₂, smoothed by 0.1 eV, has peaks of 1.8 at 5.3 eV, 3.7 at 8.1 eV and 3.1 at 10.7 eV.", "The onsets share the error of HSE06's gap. In our tests on crystals other than halides to which it gave 4 to 6 eV, HSE06 missed 14 measured band gaps by 0.4 eV on average, nearly always too narrow, and 28 edges of absorption by as much, either way."]}, "run_times": {"this_property": ["HSE06 single point with band energies (44 atoms, 8 k-points, bands at 6 k-points): 42 s on 32 vCPUs (AMD EPYC).", "r²SCAN single point with independent-particle optics (44 atoms, 32 k-points, 338 bands, k·p interpolation between the k-points): 92 s on 16 vCPUs (AMD EPYC).", "r²SCAN single point with independent-particle optics (44 atoms, 32 k-points, 1 k-point for the optics, 79 empty bands): 42 s on 16 vCPUs (AMD EPYC).", "Together these used 58 vCPU-minutes."]}}